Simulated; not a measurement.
{"formula": "Mo6GeSi", "space_group": "Pm-3", "property": "relaxed structure and formation energy", "method": {"name": "r²SCAN", "program": "dft", "known_error": "On alloys and other crystals with few anions or none in our tests, it missed measured formation enthalpies by 0.05 eV per atom and volumes by 1.5% on average. Its competing phases and elements may have used any of our builds. Put on one zero, their energies agreed within 0.13 meV per atom in nine of ten, but about one magnetic run in fifty ended in another state."}, "notes": ["A learned potential took the relaxation's first steps, and DFT finished it. No distortion of lower symmetry was looked for, except any that an order of spins or orbitals brings, so the crystal may be unstable against one.", "The hull is built from a list of measured and predicted phases of these elements, in the same method. Most of those were relaxed by a learned potential and then loosely by DFT, which in a few left the potential's cell as it was.", "In our tests the cohesive energies of 22 transition metals missed by 0.4 eV per atom on average, and a compound carries its elements' errors in proportion.", "The states at the Fermi level are averaged over about 0.1 eV.", "The formation energy is relative to bcc Mo, diamond Ge and diamond Si.", "Our list of phases has no other structure of this formula, so none was compared."], "structure": {"cell": {"a": 4.909}, "sites": [["Mo", "6f", 0.2523, 0, 0.5], ["Ge", "1a", 0, 0, 0], ["Si", "1b", 0.5, 0.5, 0.5]], "relaxed_in": "r²SCAN", "before_relaxation": {"source": "a calculated one from the Open Quantum Materials Database", "space_group": "Pm-3", "cell": {"a": 4.942}, "sites": [["Mo", "6f", 0.2519, 0, 0.5], ["Ge", "1a", 0, 0, 0], ["Si", "1b", 0.5, 0.5, 0.5]]}}, "values": {"formation_energy_eV_per_atom": -0.241, "energy_above_hull_meV_per_atom": 2, "cohesive_energy_eV_per_atom": 5.53, "band_gap_eV": 0.0, "states_at_fermi_level_per_eV_per_atom": 0.45, "unenhanced_sommerfeld_coefficient_mJ_per_K2_per_mol_of_atoms": 1.06, "density_g_per_cm3": 9.49, "volume_Å3_per_atom": 14.79, "magnetic_order": "none", "dimensions_of_bonding": 3, "is_polar": false, "nearest_neighbours_Å": {"Mo–Mo": 2.43, "Mo–Si": 2.74, "Mo–Ge": 2.75}, "neighbours": {"Mo": "10 Mo (1 at 2.43, 1 at 2.48 and 8 at 3.01 Å), 2 Si at 2.74 Å and 2 Ge at 2.75 Å", "Ge": "12 Mo at 2.75 Å [icosahedron]", "Si": "12 Mo at 2.74 Å [icosahedron]"}, "lowest_mixture_of_other_formulas": [{"formula": "Mo12Ge3Si", "space_group": "Pmmm", "share_of_atoms": 0.667, "formation_energy_eV_per_atom": -0.2, "structure_is_by_analogy": true}, {"formula": "Mo3Si", "space_group": "Pm-3n", "share_of_atoms": 0.333, "formation_energy_eV_per_atom": -0.329, "structure_is_from": "the Materials Project"}], "energy_above_that_mixture_meV_per_atom": 2}, "notes_on_the_results": {"notes": ["The relaxed crystal is itself among the listed phases, one from OQMD.", "No lower state came from starting with parallel spins."]}, "run_times": {"relaxation_and_ground_state": ["The learned potential PET-MAD, first guess at the structure, which DFT may not use (8 atoms): 10 s on 4 vCPUs (Intel Xeon).", "r²SCAN single point, 5 runs (8 atoms): from 6 s (250 k-points, light settings) to 9 s (686 k-points) on 4 vCPUs (AMD EPYC), summing to 38 s.", "r²SCAN relaxation (8 atoms, 432 k-points, 5 steps): 13 s on 4 vCPUs (AMD EPYC).", "r²SCAN single point with band energies (8 atoms, 432 k-points, bands at 121 k-points): 15 s on 4 vCPUs (AMD EPYC).", "Together these used 5.1 vCPU-minutes."]}}